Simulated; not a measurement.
{"formula": "CaHAt2", "space_group": "P-1", "property": "effective masses", "method": {"name": "r²SCAN+rVV10 without spin–orbit coupling or phonons, as the bare bands' conductivity masses, averaged over each edge's carriers at 300 K", "program": "The DFT code and BoltzTraP2 26.3.1", "known_error": "Without spin–orbit coupling, masses in compounds of Tl, Pb, Bi, Po or At can be far off, and in our tests on two lead chalcogenides were about four times the measured ones or more."}, "notes": ["A carrier's mass is the harmonic mean over directions.", "The distance to the next band is the least at one k-point, among the states within 0.1 eV of the edge.", "Spin–orbit coupling on its heavy atoms can change the masses markedly.", "Coordinates of k are in the reciprocal axes of the conventional cell.", "The remaining notes are on the crystal's structure and ground state.", "Nearly all the compounds of At from which the hull is built are copies of like elements' compounds, so a missing competing phase is likelier than usual.", "Spin–orbit coupling, left out unless a result names it, is strong in At. In our r²SCAN tests it raised four astatides' formation energies by 0.2 eV per At atom, lowered KAtF₄'s by as much, and narrowed the astatides' gaps by up to 0.9 eV.", "The gap in r²SCAN+rVV10 is typically 20 to 30% too narrow, by our tests.", "With spin–orbit coupling a gap in r²SCAN+rVV10 is usually too narrow, so it needn't be nearer the real one than the gap without."], "caution": "Some of these results are doubtful; see the notes after them.", "structure": {"cell": {"a": 4.588, "b": 7.972, "c": 9.023, "alpha": 116.78, "beta": 104.64, "gamma": 90.07}, "sites": [["Ca", "2i", 0.2448, 0.2461, 0.4912], ["H", "2i", 0.0584, 0.0296, -0.0033], ["At", "2i", 0.132, 0.4704, 0.2625], ["At", "2i", 0.371, 0.0487, 0.7407]], "relaxed_in": "r²SCAN+rVV10", "starting_structure": "a guess, made by putting other elements into another crystal's structure, with its cell estimated from like compounds, by learned potentials and a fit to DFT's volumes"}, "values": {"electron_mass_mₑ": 0.96, "electron_masses_by_direction_mₑ": {"at 5° from b": 0.6, "at 5° from a": 0.74, "at 2° from the normal to the ab plane": 8.0}, "electron_mass_within_layers_mₑ": 0.66, "electron_density_of_states_mass_mₑ": 2.2, "effective_density_of_conduction_states_at_300_K_per_cm3": 8.4e+19, "conduction_bottom_at": "near k = (0.49, 0.5, −0.74)", "distance_to_the_next_conduction_band_eV": 0.01, "hole_mass_mₑ": 1.4, "hole_masses_by_direction_mₑ": {"at 4° from a": 0.99, "at 5° from b": 1.2, "at 2° from the normal to the ab plane": 3.7}, "hole_mass_within_layers_mₑ": 1.1, "hole_density_of_states_mass_mₑ": 2.2, "effective_density_of_valence_states_at_300_K_per_cm3": 8.3e+19, "valence_top_at": "Γ", "distance_to_the_next_valence_band_eV": 0.0}, "ground_state": {"method": "r²SCAN+rVV10", "program": "dft", "energy_above_hull_meV_per_atom": 22, "magnetic_order": "none"}, "notes_on_the_results": {"notes": ["HSE06 puts the conduction bottom at Γ, so the electrons' masses may differ from these."]}, "run_times": {"this_property": ["r²SCAN+rVV10 single point with band energies, 5 runs (8 atoms, 45 k-points): from 20 s (bands at 106 k-points) to 60 s (bands at 300 k-points) on 16 vCPUs (Intel Xeon), summing to 3.1 min.", "r²SCAN+rVV10 single point with band energies (8 atoms, 45 k-points, bands at 1 k-point): 33 s on 4 vCPUs (Intel Xeon).", "BoltzTraP2, band interpolation and Boltzmann transport (8 atoms, 6 bands, 649 irreducible k-points): 12 s on 4 vCPUs (AMD EPYC).", "Together these used 53 vCPU-minutes."]}}